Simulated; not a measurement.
{"material": "amorphous Y₂₈Zr₂₇Hf₂₄Al₂₁ oxide", "family": "amorphous high-κ oxides", "design": {"base": "Zr", "second": "Al", "second_percent": 21, "third": "Y", "third_percent": 28, "fourth": "Hf", "fourth_percent": 24, "nitrogen": 0}, "nominal_atomic_percent": {"Al": 7.62, "Hf": 8.71, "O": 63.7, "Y": 10.16, "Zr": 9.8}, "method": "One cell of this glass, which learned potentials quenched from the melt and DFT then relaxed. One cell's values scatter about the glass's. Springs kept the hot anions from pairing. So fast a quench leaves more disorder than a real glass has, and the composition may really crystallise or unmix. VASP then calculated the cells in r²SCAN+rVV10 at one k-point, without spin. A cell counts as relaxed if no force is over 0.15 eV/Å. A learned potential proposes how the ions follow a strain or a field, and directions in which it slides are pinned. That can leave one cell's modulus a fifth too high. The moduli are Voigt's averages, an upper bound. Neighbours are counted within 1.32 times the cation's usual distance to its three nearest anions, and their means are over the cations. The mean bond length averages each kind of bond's median. The formation energy is from the elements' crystals and molecules, whose runs had their own cutoff and k-meshes, with no correction. The electrons' responses are plain r²SCAN's. The spectrum is of independent electrons on a finer mesh, with the empty bands raised by HSE06's shift. Tauc's line is fitted where α is 30,000 to 200,000 per cm, and no gap is given where it ends well below the cells' lowest transitions. The index is at 633 nm, from ε∞ in a finite field, with that spectrum's dispersion.", "check_against_measurements": {"summary": "Against measurements on dense films and bulk glasses of oxides and oxynitrides, this method's mean error, and its root-mean-square error in a change, were: density 1% low and 5% (45 cases); Young's modulus 18% low and 21% (29 cases); index 1% high and 3% (34 cases); dielectric constant κ 3% low and 37% (76 cases); Tauc gap 13% low and 23% (31 cases, and 1 with no value). Over amorphous materials of all sorts, they were 1% high and 2% for 50 bond lengths, and 1% high and 13% for 53 coordination numbers. No formation energy or thermal conductivity was compared.", "properties": {"density": {"bar": "met", "least_change_taken_as_resolved": "12%"}, "Young's modulus": {"bar": "missed, with an error in a change of 21% (23% among films), against a bar of 11% and 64% for predicting no change", "least_change_taken_as_resolved": "26%"}, "refractive index": {"bar": "missed, with an error in a change of 4.1% among films, against a bar of 3.5% and 19% for predicting no change", "least_change_taken_as_resolved": "7%"}, "dielectric constant κ": {"bar": "missed, with an error in a change of 37% (45% among films), against a bar of 15% and 90% for predicting no change", "least_change_taken_as_resolved": "57%"}, "Tauc gap": {"bar": "missed, with an error in a change of 23%, against a bar of 9% and 39% for predicting no change", "least_change_taken_as_resolved": "26%"}, "mean bond length": {"bar": "missed, with an error in a change of 2.7% among films, against a bar of 2% and 22% for predicting no change", "least_change_taken_as_resolved": "4%"}, "mean coordination number": {"bar": "missed, with an error in a change of 13% (15% among films), against a bar of 10% and 69% for predicting no change", "least_change_taken_as_resolved": "17%"}}}, "atoms_in_the_cell": {"Al": 8, "Hf": 9, "O": 65, "Y": 10, "Zr": 10}, "density_g_per_cm3": 6.032, "youngs_modulus_gpa": 132.455, "mean_coordination": 6.027, "mean_bond_length_angstrom": 2.13, "formation_energy_ev_per_atom": -3.657, "static_dielectric_constant": 17.282, "refractive_index": 2.01, "tauc_gap_ev": 5.384, "bulk_modulus_gpa": 97.278, "shear_modulus_gpa": 52.022, "electronic_dielectric_constant": 3.927, "hse06_gap_between_levels_at_gamma_ev": 5.384, "failures": [], "structure_from_the_learned_potential": {"cubic_cell_side_angstrom": 10.884, "positions_angstrom": {"Al": [[7.553, 6.637, 3.212], [1.735, 4.589, 2.339], [6.463, 8.816, 1.328], [7.347, 3.31, 1.84], [4.103, 0.942, 6.196], [10.194, 8.4, 2.452], [3.525, 10.06, 1.107], [4.381, 5.863, 7.946]], "Hf": [[1.068, 8.472, 10.249], [8.018, 8.455, 9.833], [0.752, 1.941, 6.712], [2.66, 0.186, 8.686], [5.607, 6.993, 5.692], [8.109, 4.959, 6.346], [10.166, 0.354, 9.147], [10.279, 2.802, 3.918], [10.867, 5.086, 8.249]], "O": [[2.535, 8.761, 8.703], [9.748, 9.947, 3.123], [0.776, 0.052, 7.717], [10.631, 8.129, 0.815], [10.687, 4.35, 10.054], [6.32, 8.862, 5.542], [6.06, 5.497, 7.114], [10.228, 1.226, 5.286], [1.385, 2.8, 4.842], [1.128, 3.976, 7.105], [2.149, 1.892, 9.701], [2.791, 0.794, 1.526], [1.426, 6.147, 1.445], [8.532, 2.519, 3.0], [4.807, 1.811, 9.094], [4.82, 5.429, 4.644], [4.408, 6.19, 9.673], [3.109, 3.54, 3.132], [5.074, 4.052, 0.738], [6.863, 5.305, 2.311], [2.727, 1.627, 7.105], [7.229, 1.823, 0.747], [1.988, 5.728, 3.951], [8.454, 6.691, 10.494], [3.906, 8.021, 4.89], [8.937, 4.621, 8.105], [9.95, 9.16, 9.275], [2.802, 8.427, 0.46], [6.696, 3.762, 9.21], [6.649, 8.099, 2.867], [5.999, 2.991, 3.037], [10.042, 1.372, 0.037], [3.224, 9.379, 2.745], [0.86, 8.526, 6.152], [0.625, 8.163, 3.597], [6.996, 0.293, 3.822], [9.382, 9.691, 6.277], [3.994, 10.361, 10.185], [7.869, 9.674, 0.665], [4.607, 2.809, 5.749], [5.898, 0.929, 6.654], [2.962, 6.259, 6.855], [0.424, 6.988, 8.9], [3.692, 10.229, 6.97], [10.87, 4.409, 2.751], [8.104, 7.987, 7.861], [8.134, 0.506, 8.958], [7.271, 3.154, 6.123], [9.547, 4.297, 5.071], [3.973, 4.132, 8.011], [4.305, 0.777, 4.396], [1.728, 0.111, 4.812], [6.098, 7.75, 0.004], [4.179, 6.483, 2.102], [7.476, 6.373, 4.957], [8.349, 4.212, 0.659], [0.522, 1.604, 2.599], [1.102, 10.519, 10.287], [5.336, 10.139, 1.452], [4.791, 7.693, 7.579], [10.238, 2.145, 8.188], [10.037, 6.32, 6.548], [1.916, 3.518, 0.862], [9.267, 6.902, 2.825], [6.257, 9.462, 9.075]], "Y": [[8.728, 3.028, 9.748], [10.099, 5.675, 0.803], [3.57, 3.553, 10.142], [5.188, 9.684, 3.842], [6.492, 5.479, 10.733], [8.424, 0.493, 2.082], [7.247, 10.033, 7.036], [6.108, 0.52, 10.271], [10.798, 6.105, 4.426], [2.959, 4.35, 5.619]], "Zr": [[4.519, 8.331, 9.542], [2.576, 7.452, 2.63], [10.863, 10.078, 4.886], [4.814, 4.71, 2.745], [6.323, 1.962, 4.676], [2.458, 1.456, 3.504], [5.662, 3.019, 7.65], [10.092, 8.145, 7.408], [2.846, 8.334, 6.59], [1.146, 1.684, 0.566]]}}, "structure_relaxed_by_dft": {"cubic_cell_side_angstrom": 10.868, "positions_angstrom": {"Al": [[7.554, 6.621, 3.211], [1.733, 4.588, 2.338], [6.458, 8.8, 1.323], [7.334, 3.313, 1.852], [4.109, 0.945, 6.178], [10.181, 8.383, 2.454], [3.515, 10.055, 1.109], [4.373, 5.858, 7.934]], "Hf": [[1.069, 8.466, 10.233], [8.004, 8.439, 9.817], [0.753, 1.928, 6.698], [2.678, 0.212, 8.676], [5.602, 6.989, 5.686], [8.103, 4.962, 6.351], [10.157, 0.349, 9.125], [10.265, 2.798, 3.92], [10.842, 5.064, 8.244]], "O": [[2.533, 8.749, 8.69], [9.726, 9.924, 3.127], [0.794, 0.046, 7.698], [10.612, 8.136, 0.812], [10.686, 4.308, 10.045], [6.31, 8.859, 5.534], [6.052, 5.49, 7.115], [10.203, 1.227, 5.285], [1.377, 2.789, 4.827], [1.113, 3.969, 7.081], [2.109, 1.917, 9.657], [2.781, 0.802, 1.505], [1.428, 6.15, 1.44], [8.495, 2.516, 3.026], [4.76, 1.779, 9.053], [4.82, 5.419, 4.653], [4.394, 6.186, 9.661], [3.1, 3.531, 3.134], [5.045, 4.057, 0.738], [6.859, 5.274, 2.33], [2.733, 1.641, 7.072], [7.219, 1.835, 0.743], [1.995, 5.718, 3.937], [8.449, 6.671, 10.472], [3.902, 8.014, 4.875], [8.914, 4.594, 8.111], [9.943, 9.138, 9.267], [2.791, 8.429, 0.476], [6.661, 3.732, 9.204], [6.649, 8.077, 2.861], [5.966, 2.978, 3.018], [10.005, 1.34, 0.046], [3.206, 9.398, 2.755], [0.854, 8.492, 6.139], [0.634, 8.153, 3.591], [6.998, 0.285, 3.792], [9.374, 9.685, 6.289], [3.982, 10.351, 10.182], [7.856, 9.67, 0.653], [4.616, 2.809, 5.724], [5.902, 0.936, 6.628], [2.957, 6.262, 6.847], [0.419, 6.962, 8.905], [3.698, 10.227, 6.968], [10.857, 4.399, 2.752], [8.09, 7.963, 7.85], [8.119, 0.488, 8.952], [7.267, 3.16, 6.116], [9.532, 4.288, 5.07], [3.96, 4.132, 7.986], [4.299, 0.779, 4.379], [1.713, 0.123, 4.818], [6.102, 7.735, 10.865], [4.198, 6.5, 2.121], [7.471, 6.37, 4.954], [8.339, 4.205, 0.665], [0.506, 1.592, 2.585], [1.104, 10.514, 10.264], [5.323, 10.113, 1.445], [4.788, 7.686, 7.566], [10.218, 2.131, 8.174], [10.008, 6.296, 6.554], [1.919, 3.521, 0.867], [9.263, 6.882, 2.82], [6.236, 9.448, 9.056]], "Y": [[8.702, 2.999, 9.747], [10.098, 5.662, 0.792], [3.554, 3.558, 10.117], [5.192, 9.676, 3.828], [6.482, 5.461, 10.714], [8.46, 0.502, 2.046], [7.237, 10.03, 7.026], [6.096, 0.525, 10.26], [10.788, 6.091, 4.429], [2.955, 4.331, 5.624]], "Zr": [[4.507, 8.32, 9.531], [2.574, 7.457, 2.629], [10.844, 10.056, 4.882], [4.802, 4.704, 2.75], [6.353, 1.961, 4.651], [2.465, 1.451, 3.491], [5.65, 3.011, 7.62], [10.083, 8.125, 7.408], [2.845, 8.335, 6.576], [1.13, 1.693, 0.557]]}}, "run_times": ["melt and quench on the learned potential PET-MAD-S 1.6 (with VASP's single points, to correct its pressure), 6 runs (99 to 102 atoms): 3,304 to 4,461 s each on 4 vCPUs (Intel Xeon).", "r²SCAN+rVV10 relaxation in VASP, 6 runs (99 to 102 atoms): 214 to 658 s each on 16 vCPUs (AMD EPYC, Intel Xeon).", "r²SCAN response to a field in VASP, 4 runs (99 to 102 atoms): 805 to 1,023 s each on 16 vCPUs (AMD EPYC, Intel Xeon).", "r²SCAN+rVV10 force constants in VASP, 4 runs (99 to 102 atoms): 371 to 603 s each on 16 vCPUs (AMD EPYC).", "r²SCAN+rVV10 elastic constants in VASP, 6 runs (99 to 102 atoms): 714 to 2,378 s each on 16 vCPUs (AMD EPYC, Intel Xeon).", "HSE06 levels in VASP, 4 runs (99 to 102 atoms): 168 to 339 s each on 16 vCPUs (AMD EPYC, Intel Xeon).", "r²SCAN optical spectrum in VASP, 4 runs (99 to 102 atoms): 502 to 825 s each on 16 vCPUs (AMD EPYC)."]}